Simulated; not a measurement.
{"formula": "Mn5Si4O14", "space_group": "P-1", "property": "refractive index and optical absorption", "method": {"name": "r²SCAN+U by independent particles, moved to HSE06's gap, without excitons, local fields, phonons or spin–orbit coupling", "program": "dft", "known_error": "We have no test on magnets, and in our tests on 54 other crystals with direct gaps over 1.2 eV, it missed the refractive index measured below the gap by 3% on average."}, "notes": ["The onsets share the error of HSE06's gap. In our tests on 44 magnetic insulators of 3d metals, HSE06 missed the measured gap, mostly an edge of absorption, by 0.7 eV on average, and was usually too wide.", "The remaining notes are on the crystal's structure and ground state.", "In our tests on oxides of divalent Mn or Ni, the gap in r²SCAN with a U was mostly too narrow, by up to 1.8 eV.", "r²SCAN+U can choose the wrong magnetic order, or give one to a crystal that really has none."], "caution": "Some of these results are doubtful; see the notes after them.", "structure": {"cell": {"a": 7.606, "b": 8.911, "c": 9.451, "alpha": 103.88, "beta": 99.88, "gamma": 104.56}, "sites": [["Mn", "2i", 0.1373, 0.0699, 0.2702], ["Mn", "2i", 0.2139, 0.7293, 0.2358], ["Mn", "2i", 0.2598, 0.3045, 0.6033], ["Mn", "2i", 0.2783, 0.1927, 0.9052], ["Mn", "2i", 0.3678, 0.4321, 0.2204], ["Si", "2i", 0.0737, 0.8095, 0.9267], ["Si", "2i", 0.2025, 0.923, 0.5643], ["Si", "2i", 0.271, 0.5618, 0.9139], ["Si", "2i", 0.404, 0.6789, 0.548], ["O", "2i", 0.0144, 0.1635, 0.4452], ["O", "2i", 0.1313, 0.6524, 0.8461], ["O", "2i", 0.1448, 0.9604, 0.8655], ["O", "2i", 0.1534, 0.2278, 0.1139], ["O", "2i", 0.1528, 0.8534, 0.1095], ["O", "2i", 0.2197, 0.9075, 0.3902], ["O", "2i", 0.2045, 0.3724, 0.8031], ["O", "2i", 0.2406, 0.5614, 0.0822], ["O", "2i", 0.2863, 0.1158, 0.6636], ["O", "2i", 0.3021, 0.6175, 0.3682], ["O", "2i", 0.3388, 0.8278, 0.6322], ["O", "2i", 0.3685, 0.258, 0.4312], ["O", "2i", 0.3647, 0.5305, 0.6216], ["O", "2i", 0.4902, 0.6518, 0.936]], "relaxed_in": "r²SCAN+U (U = 1.7 eV on Mn)", "starting_structure": "a calculated one from the Materials Project"}, "values": {"refractive_index_at_long_wavelengths": 1.78, "electronic_permittivity": 3.19, "refractive_index_at_589_nm": 1.9, "refractive_index_at_589_nm_by_polarisation": {"perpendicular to the bc plane": 1.74, "at 26° from b": 1.95, "at 12° from c": 2.01}, "birefringence_at_long_wavelengths": 0.153, "birefringence_at_589_nm": 0.271, "abbe_number": null, "onset_of_direct_absorption_at_1_per_μm_eV": 2.25, "onset_above_band_gap_eV": 0.01, "onset_of_direct_absorption_at_10_per_μm_eV": 2.86, "direct_absorption_at_589_nm_per_μm": 0, "efficiency_of_an_ideal_solar_cell_0.5_μm_thick_by_direct_absorption_percent": 14.0}, "ground_state": {"method": "r²SCAN+U", "program": "dft", "energy_above_hull_meV_per_atom": 60, "magnetic_order": "antiferromagnetic"}, "notes_on_the_results": {"notes": ["Every transition is moved up by 1.28 eV, which makes the least direct gap 2.25 eV, as in HSE06. That is also its band gap, to within 0.02 eV.", "The transition across r²SCAN+U's least direct gap is forbidden or nearly so: its Kane energy 2|p|²/m is under 0.01 eV. No transition at that point up to 3.0 eV higher has a mean Kane energy of 1 eV.", "Some polarisation reaches 1 per μm at 2.25 eV, and at 2.79 eV all of them do, a spread of 0.54 eV. The first polarisation lies at 9° from c and the last at 48° from b, 84° apart. In between, the strongest absorption falls back to 0.36 per μm, at 2.50 eV.", "Up to 9 eV, the mean ε₂, smoothed by 0.1 eV, has peaks of 0.55 at 2.3 eV, 1.0 at 2.9 eV, 0.70 at 4.5 eV and 1.6 at 6.5 eV.", "The mean index rises by 0.0332 from 656 to 486 nm, for an Abbe number of 27.1, which doesn't count, since the crystal absorbs at or near those wavelengths.", "Sunlight (AM1.5G) offers 10.0 mA/cm² above the band gap of 2.24 eV, of which a film 500 nm thick on a mirror, with no reflection at its front, absorbs 7.8. With only the radiative loss of a perfect absorber with that gap, a film's efficiency would be 14.0%. That is as uncertain as the absorption near the edge.", "The shift exceeds the gap that it corrects, so the strength of the absorption near the edge is uncertain. Where that absorption is strong, the index is uncertain too, even at long wavelengths. In a magnet one shift for all transitions is crude, and those within an ion's own shell, which colour many such crystals, are missing."]}, "run_times": {"this_property": ["HSE06 single point with band energies (92 atoms, 6 k-points, bands at 3 k-points, spin-polarised): 2.3 min on 32 vCPUs (Intel Xeon).", "r²SCAN+U single point with independent-particle optics (92 atoms, 48 k-points, 706 bands, k·p interpolation between the k-points, spin-polarised): 15 min on 32 vCPUs (Intel Xeon).", "r²SCAN+U single point with independent-particle optics (92 atoms, 48 k-points, 1 k-point for the optics, 214 empty bands, spin-polarised): 18 min on 32 vCPUs (Intel Xeon).", "Together these used 19 vCPU-hours."]}}